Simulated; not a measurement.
{"formula": "Zr6Mn7", "space_group": "C2/m", "property": "magnetocrystalline anisotropy and orbital moments", "method": {"name": "r²SCAN with spin–orbit coupling, by second variation with a local stand-in for r²SCAN's exchange–correlation kernel in the spins' response", "program": "dft", "known_error": "On 20 ferromagnetic metals in our tests, given their measured structures and orders, it had the measured easy direction for 15 and the anisotropy constant within a factor of two for 10, but another order can reverse its sign."}, "notes": ["Orbital moments are means over a site's atoms, within atomic spheres, in second variation, and positive where parallel to the atom's spin.", "The anisotropy field is 2K/M, the magnetic hardness is √(K/μ₀M²), and the bound on the energy product is for a coercivity as large as that field.", "The finest k-mesh has 1,568 points, with 133 empty bands and a smearing of 0.1 eV.", "The anisotropy is for 0 K, and includes the dipolar energy. We haven't tested the orbital moments against measurements.", "The remaining notes are on the crystal's structure and ground state.", "A non-collinear magnetic order, of which none was calculated, may be lower.", "r²SCAN can give a metal moments that are too large, or that the real one lacks, and can choose the wrong order.", "r²SCAN's large moments on Mn made several metals' volumes over 5% too large in our tests."], "caution": "The crystal's structure or ground state is in some doubt; see the notes after the results.", "values": {"anisotropy_constant_MJ_per_m3": 0.28, "anisotropy_energy_meV_per_magnetic_atom": 0.057, "easy_axis": "[0.98 1 0.01]", "hard_axis": "[−0.38 1 −0.15]", "direction_is_clear_of_the_k_point_error": true, "anisotropy_field_T": 2.0, "magnetic_hardness_parameter": 1.71, "bound_on_the_energy_product_kJ_per_m3": 24, "spin_magnetisation_T": 0.34, "orbital_moments_μB": {"spins along [0.98 1 0.01]": {"Zr1": 0.0, "Zr2": -0.015, "Zr3": -0.009, "Mn1": -0.002, "Mn2": -0.005, "Mn3": -0.003}, "spins along [0.20 0.41 1]": {"Zr1": -0.004, "Zr2": -0.015, "Zr3": -0.004, "Mn1": -0.003, "Mn2": -0.005, "Mn3": -0.003}}}, "structure": {"cell": {"a": 9.162, "b": 5.197, "c": 10.312, "beta": 107.84}, "sites": [["Zr", "4i", 0.1678, 0, 0.5022], ["Zr", "4i", 0.3495, 0, 0.0486], ["Zr", "4i", 0.4507, 0, 0.3558], ["Mn", "2a", 0, 0, 0], ["Mn", "4i", 0.0976, 0, 0.7794], ["Mn", "8j", 0.1544, 0.2506, 0.2218]], "relaxed_in": "r²SCAN", "starting_structure": "a calculated one from the Alexandria database"}, "ground_state": {"method": "r²SCAN", "program": "dft", "energy_above_hull_meV_per_atom": 36, "magnetic_order": "ferrimagnetic", "kind_of_order_is_decided_in_this_method": false}, "notes_on_the_results": {"notes": ["In the calculated order, spins are opposed in all of the Mn3–Mn3 pairs at 2.60 Å and in half of the Mn2–Mn3 pairs at 2.62 Å. An element's sites are numbered as they come in the structure. The real crystal's pattern can be another.", "Spin–orbit coupling is added to the collinear state by second variation. In r²SCAN the spin moments within atomic spheres are Zr1 −0.14, Zr2 −0.66, Zr3 −0.17, Mn1 3.37, Mn2 3.36, Mn3 ±3.36 μB. The magnetic atoms are taken to be those of Mn1, Mn2 and Mn3.", "The easiest direction is [0.98 1 0.01]. Spins along [0.20 0.41 1] cost 0.057 meV per magnetic atom more, and along [−0.38 1 −0.15], the hardest, 0.241. The barrier between the first two is K = 0.276 MJ/m³, to within about 0.004 from the k-points and their smearing. The order has less symmetry than the crystal, and these directions are for one of its domains.", "In meV per magnetic atom, the energy along [0.20 0.41 1] less that along [0.98 1 0.01] is made of +0.0360 from spin–orbit coupling in second variation and +0.0215 from the dipolar fields of every atom's moment (without a sample's shape). Half the change in each element's spin–orbit energy is Zr +0.0372, Mn −0.0019. That splits what two elements cause together equally between them, and would add up to the first part if second order were exact.", "The remaining notes are on the crystal's structure and ground state.", "The magnetic order is undecided, since the lowest states are too close to rank with confidence.", "In its magnetic order, a distortion strains the crystal by up to 1.8% and shifts atoms by up to 0.06 Å, which is averaged out in the structure that is given."]}, "run_times": {"this_property": ["r²SCAN single point with force-theorem magnetic anisotropy, 2 runs (13 atoms, 196 k-points, spin-polarised): 1.9 min and 9.1 min (1,568-point k-mesh for the non-self-consistent bands) on 16 vCPUs (AMD EPYC).", "pymatgen, Ewald sums of magnetic dipoles: 2 s on 4 vCPUs (AMD EPYC).", "Together these used 2.9 vCPU-hours."]}}